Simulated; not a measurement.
{"series": "Wet etching by H₂O₂, keeping its O–O bond, with 3 further water molecules: MCl₂(H₂O)–NHM(OH)₂(H₂O)", "what_changes": "the element M", "about": "These values are gathered from the members' own records, and the series may have further members that aren't given here. A pair of members is compared in the methods that have both. The methods disagree on it if two put it in opposite orders, each by more than any stated margin, and it's otherwise too close to tell if one is within that margin. Signs are counted likewise. A percentage is null where the mean size is within the margin. Agreement between methods doesn't show that they're right.", "quantities": [{"quantity": "the free-energy barrier at 25 °C, in kJ/mol, as the largest rise from the separate reactants, their complex or an intermediate", "methods_and_checks": ["Each cluster is a free molecule, whose name gives the bond that breaks after a dash, or as atoms 1 and 2 of its SMILES, and one step's rate isn't a film's etch rate. The functionals' values are def2-TZVPD single points by PySCF 2.15.1, in SMD water unless another continuum is named, on B3LYP-D4's structures, which a learned potential proposed, and with B3LYP-D4's vibrations. Any CCSD(T) is Psi4 1.11's DLPNO, with MP2's correction to the basis limit and ωB97M-V's solvation. The separate reactants are the cluster alone, and the etchant with its waters, each at 1 mol/L but for water, which is pure. Every method's barrier is along the path whose top is the lowest found by ωB97M-V, though it may start from a minimum beside that path, and every method's highest free energy is on that same path, which needn't be the lowest by the other methods. These calculations missed their check against measurements. ωB97M-V's barriers are 13 kJ/mol (17%) off on average for molecules in water, and order 49 of 53 clearly different pairs rightly, but its differences are about as far off as the measured ones are large. Against films' etch rates it's 27 kJ/mol (30%) off for Si, Ge and their compounds, and 44 (54%) too low for metals' oxides. It orders only 24 of 35 clear pairs of films rightly, and wrongly makes nitride faster than silica in dilute HF, and Ge slower than Si in H₂O₂.", "A metal starts with at most four neighbours here, fewer than it has in many solids, and so may react far more easily than its film. Its levels include its uptake of water, which is taken to be fast, so they aren't like for like with a nonmetal's. It can take up only the case's own few waters, which it shares with any second metal, so it may still have too few."], "members": [{"member": "AlCl₂(H₂O)–NHAl(OH)₂(H₂O)", "note": "Binding first. The cluster's form has NH₂(Al)(Al) and OH(Al) in place of the named form's NH(Al)(Al) and OH₂(Al), since none was found that is clearly lower by ωB97M-V.", "ωB97M-V": 77.0, "PBE0-D3(BJ)": 81.5, "r²SCAN-D4": 76.4, "LC-ωPBE-D3(BJ)": 84.8, "ωB97M-V in C-PCM": 75.2}, {"member": "GaCl₂(H₂O)–NHGa(OH)₂(H₂O)", "note": "Binding first. The cluster's form has NH₂(Ga)(Ga) and OH(Ga) in place of the named form's NH(Ga)(Ga) and OH₂(Ga), since none was found that is clearly lower by ωB97M-V.", "ωB97M-V": 69.9, "PBE0-D3(BJ)": 83.1, "r²SCAN-D4": 66.3, "LC-ωPBE-D3(BJ)": 86.4, "ωB97M-V in C-PCM": 67.5}, {"member": "InCl₂(H₂O)–NHIn(OH)₂(H₂O)", "note": "Binding first. The cluster's form has NH₂(In)(In) and OH(In) in place of the named form's NH(In)(In) and OH₂(In), since none was found that is clearly lower by ωB97M-V.", "ωB97M-V": 61.4, "PBE0-D3(BJ)": 66.3, "r²SCAN-D4": 59.0, "LC-ωPBE-D3(BJ)": 66.0, "ωB97M-V in C-PCM": 62.4}, {"member": "ScCl₂(H₂O)–NHSc(OH)₂(H₂O)", "note": "Binding first. The cluster's form has NH₂(Sc)(Sc) and OH(Sc) in place of the named form's NH(Sc)(Sc) and OH₂(Sc), since none was found that is clearly lower by ωB97M-V. Its record lists a doubt.", "ωB97M-V": 60.6, "PBE0-D3(BJ)": 55.8, "r²SCAN-D4": 53.3, "LC-ωPBE-D3(BJ)": 61.7, "ωB97M-V in C-PCM": 63.0}], "agreement": {"margin": 4.0, "all methods": {"on_each_member's_sign": {"agree": 4, "disagree": 0}, "on_each_pair's_order": {"agree": 4, "disagree": 0, "too_close_to_tell": 2}}, "PBE0-D3(BJ) against ωB97M-V": {"on_each_member's_sign": {"agree": 4, "disagree": 0}, "on_each_pair's_order": {"agree": 4, "disagree": 0, "too_close_to_tell": 2}, "mean_difference": 4.45, "mean_absolute_difference_as_percent_of_the_mean_size": 10.2, "mean_absolute_difference_in_changes_between_members_as_percent_of_their_mean_size": 94.3}, "r²SCAN-D4 against ωB97M-V": {"on_each_member's_sign": {"agree": 4, "disagree": 0}, "on_each_pair's_order": {"agree": 5, "disagree": 0, "too_close_to_tell": 1}, "mean_difference": -3.48, "mean_absolute_difference_as_percent_of_the_mean_size": 5.2, "mean_absolute_difference_in_changes_between_members_as_percent_of_their_mean_size": 36.9}, "LC-ωPBE-D3(BJ) against ωB97M-V": {"on_each_member's_sign": {"agree": 4, "disagree": 0}, "on_each_pair's_order": {"agree": 4, "disagree": 0, "too_close_to_tell": 2}, "mean_difference": 7.5, "mean_absolute_difference_as_percent_of_the_mean_size": 11.2, "mean_absolute_difference_in_changes_between_members_as_percent_of_their_mean_size": 85.6}, "ωB97M-V in C-PCM against ωB97M-V": {"on_each_member's_sign": {"agree": 4, "disagree": 0}, "on_each_pair's_order": {"agree": 5, "disagree": 0, "too_close_to_tell": 1}, "mean_difference": -0.2, "mean_absolute_difference_as_percent_of_the_mean_size": 2.8, "mean_absolute_difference_in_changes_between_members_as_percent_of_their_mean_size": 29.8}}}, {"quantity": "the path's highest free energy above the separate reactants at 25 °C, in kJ/mol", "methods_and_checks": ["Each cluster is a free molecule, whose name gives the bond that breaks after a dash, or as atoms 1 and 2 of its SMILES, and one step's rate isn't a film's etch rate. The functionals' values are def2-TZVPD single points by PySCF 2.15.1, in SMD water unless another continuum is named, on B3LYP-D4's structures, which a learned potential proposed, and with B3LYP-D4's vibrations. Any CCSD(T) is Psi4 1.11's DLPNO, with MP2's correction to the basis limit and ωB97M-V's solvation. The separate reactants are the cluster alone, and the etchant with its waters, each at 1 mol/L but for water, which is pure. Every method's barrier is along the path whose top is the lowest found by ωB97M-V, though it may start from a minimum beside that path, and every method's highest free energy is on that same path, which needn't be the lowest by the other methods. These calculations missed their check against measurements. ωB97M-V's barriers are 13 kJ/mol (17%) off on average for molecules in water, and order 49 of 53 clearly different pairs rightly, but its differences are about as far off as the measured ones are large. Against films' etch rates it's 27 kJ/mol (30%) off for Si, Ge and their compounds, and 44 (54%) too low for metals' oxides. It orders only 24 of 35 clear pairs of films rightly, and wrongly makes nitride faster than silica in dilute HF, and Ge slower than Si in H₂O₂.", "A metal starts with at most four neighbours here, fewer than it has in many solids, and so may react far more easily than its film. Its levels include its uptake of water, which is taken to be fast, so they aren't like for like with a nonmetal's. It can take up only the case's own few waters, which it shares with any second metal, so it may still have too few."], "members": [{"member": "AlCl₂(H₂O)–NHAl(OH)₂(H₂O)", "ωB97M-V": 55.7, "PBE0-D3(BJ)": 65.0, "r²SCAN-D4": 49.8, "LC-ωPBE-D3(BJ)": 67.2, "ωB97M-V in C-PCM": 45.4}, {"member": "GaCl₂(H₂O)–NHGa(OH)₂(H₂O)", "ωB97M-V": 69.9, "PBE0-D3(BJ)": 78.3, "r²SCAN-D4": 57.0, "LC-ωPBE-D3(BJ)": 86.4, "ωB97M-V in C-PCM": 63.4}, {"member": "InCl₂(H₂O)–NHIn(OH)₂(H₂O)", "ωB97M-V": 33.0, "PBE0-D3(BJ)": 51.8, "r²SCAN-D4": 16.9, "LC-ωPBE-D3(BJ)": 48.8, "ωB97M-V in C-PCM": 4.8}, {"member": "ScCl₂(H₂O)–NHSc(OH)₂(H₂O)", "ωB97M-V": -51.7, "PBE0-D3(BJ)": -37.2, "r²SCAN-D4": -63.0, "LC-ωPBE-D3(BJ)": -39.9, "ωB97M-V in C-PCM": -78.4}], "agreement": {"margin": 4.0, "all methods": {"on_each_member's_sign": {"agree": 4, "disagree": 0}, "on_each_pair's_order": {"agree": 6, "disagree": 0}}, "PBE0-D3(BJ) against ωB97M-V": {"on_each_member's_sign": {"agree": 4, "disagree": 0}, "on_each_pair's_order": {"agree": 6, "disagree": 0}, "mean_difference": 12.7, "mean_absolute_difference_as_percent_of_the_mean_size": 24.3, "mean_absolute_difference_in_changes_between_members_as_percent_of_their_mean_size": 9.4}, "r²SCAN-D4 against ωB97M-V": {"on_each_member's_sign": {"agree": 4, "disagree": 0}, "on_each_pair's_order": {"agree": 6, "disagree": 0}, "mean_difference": -11.6, "mean_absolute_difference_as_percent_of_the_mean_size": 22.0, "mean_absolute_difference_in_changes_between_members_as_percent_of_their_mean_size": 8.3}, "LC-ωPBE-D3(BJ) against ωB97M-V": {"on_each_member's_sign": {"agree": 4, "disagree": 0}, "on_each_pair's_order": {"agree": 6, "disagree": 0}, "mean_difference": 13.9, "mean_absolute_difference_as_percent_of_the_mean_size": 26.4, "mean_absolute_difference_in_changes_between_members_as_percent_of_their_mean_size": 4.9}, "ωB97M-V in C-PCM against ωB97M-V": {"on_each_member's_sign": {"agree": 4, "disagree": 0}, "on_each_pair's_order": {"agree": 6, "disagree": 0}, "mean_difference": -17.9, "mean_absolute_difference_as_percent_of_the_mean_size": 34.1, "mean_absolute_difference_in_changes_between_members_as_percent_of_their_mean_size": 21.0}}}, {"quantity": "the free energy of the whole reaction with the neutral reagent, between separate molecules with no explicit water at 25 °C, in kJ/mol", "methods_and_checks": ["Each cluster is a free molecule, whose name gives the bond that breaks after a dash, or as atoms 1 and 2 of its SMILES, and one step's rate isn't a film's etch rate. The functionals' values are def2-TZVPD single points by PySCF 2.15.1, in SMD water unless another continuum is named, on B3LYP-D4's structures, which a learned potential proposed, and with B3LYP-D4's vibrations. Any CCSD(T) is Psi4 1.11's DLPNO, with MP2's correction to the basis limit and ωB97M-V's solvation. The separate reactants are the cluster alone, and the etchant with its waters, each at 1 mol/L but for water, which is pure.", "Against eight measured equilibria, ωB97M-V's net reactions are 28 kJ/mol (109%) too favourable for the four in which HF replaces a borate's OH, and 6 (47%) off on average for the rest."], "members": [{"member": "AlCl₂(H₂O)–NHAl(OH)₂(H₂O)", "note": "The form of [OH][Al]([OH])(<-[OH2])[NH][Al](<-[OH2])([Cl])[Cl] that is used has NH₂(Al)(Al) and OH(Al) in place of the named form's NH(Al)(Al) and OH₂(Al), since none was found that is clearly lower by ωB97M-V. The form of [NH2][Al]([OH])([OH])<-[OH2] that is used has NH₃(Al) and OH(Al) in place of the named form's NH₂(Al) and OH₂(Al), since none was found that is clearly lower by ωB97M-V.", "ωB97M-V": -8.7, "PBE0-D3(BJ)": 0.4, "r²SCAN-D4": -7.9, "LC-ωPBE-D3(BJ)": -1.7, "CCSD(T)": -13.0, "ωB97M-V in C-PCM": -0.7}, {"member": "GaCl₂(H₂O)–NHGa(OH)₂(H₂O)", "note": "The form of [OH][Ga]([OH])(<-[OH2])[NH][Ga](<-[OH2])([Cl])[Cl] that is used has NH₂(Ga)(Ga) and OH(Ga) in place of the named form's NH(Ga)(Ga) and OH₂(Ga), since none was found that is clearly lower by ωB97M-V. The form of [NH2][Ga]([OH])([OH])<-[OH2] that is used has NH₃(Ga) and OH(Ga) in place of the named form's NH₂(Ga) and OH₂(Ga), since none was found that is clearly lower by ωB97M-V.", "ωB97M-V": 11.8, "PBE0-D3(BJ)": 20.1, "r²SCAN-D4": 11.1, "LC-ωPBE-D3(BJ)": 18.4, "CCSD(T)": 9.0, "ωB97M-V in C-PCM": 17.4}, {"member": "InCl₂(H₂O)–NHIn(OH)₂(H₂O)", "note": "The form of [OH][In]([OH])(<-[OH2])[NH][In](<-[OH2])([Cl])[Cl] that is used has NH₂(In)(In) and OH(In) in place of the named form's NH(In)(In) and OH₂(In), since none was found that is clearly lower by ωB97M-V. The form of [NH2][In]([OH])([OH])<-[OH2] that is used has NH₃(In) and OH(In) in place of the named form's NH₂(In) and OH₂(In), since none was found that is clearly lower by ωB97M-V.", "ωB97M-V": 18.2, "PBE0-D3(BJ)": 24.9, "r²SCAN-D4": 15.4, "LC-ωPBE-D3(BJ)": 23.5, "CCSD(T)": 17.1, "ωB97M-V in C-PCM": 22.3}, {"member": "ScCl₂(H₂O)–NHSc(OH)₂(H₂O)", "note": "The form of [OH][Sc]([OH])(<-[OH2])[NH][Sc](<-[OH2])([Cl])[Cl] that is used has NH₂(Sc)(Sc) and OH(Sc) in place of the named form's NH(Sc)(Sc) and OH₂(Sc), since none was found that is clearly lower by ωB97M-V. The form of [NH2][Sc]([OH])([OH])<-[OH2] that is used has NH₃(Sc) and OH(Sc) in place of the named form's NH₂(Sc) and OH₂(Sc), since none was found that is clearly lower by ωB97M-V.", "ωB97M-V": -59.8, "PBE0-D3(BJ)": -52.3, "r²SCAN-D4": -67.0, "LC-ωPBE-D3(BJ)": -53.2, "CCSD(T)": -61.8, "ωB97M-V in C-PCM": -59.6}], "agreement": {"margin": 4.0, "all methods": {"on_each_member's_sign": {"agree": 3, "disagree": 0, "too_close_to_tell": 1}, "on_each_pair's_order": {"agree": 6, "disagree": 0}}, "PBE0-D3(BJ) against ωB97M-V": {"on_each_member's_sign": {"agree": 3, "disagree": 0, "too_close_to_tell": 1}, "on_each_pair's_order": {"agree": 6, "disagree": 0}, "mean_difference": 7.9, "mean_absolute_difference_as_percent_of_the_mean_size": 32.1, "mean_absolute_difference_in_changes_between_members_as_percent_of_their_mean_size": 3.1}, "r²SCAN-D4 against ωB97M-V": {"on_each_member's_sign": {"agree": 4, "disagree": 0}, "on_each_pair's_order": {"agree": 6, "disagree": 0}, "mean_difference": -2.48, "mean_absolute_difference_as_percent_of_the_mean_size": 11.7, "mean_absolute_difference_in_changes_between_members_as_percent_of_their_mean_size": 10.3}, "LC-ωPBE-D3(BJ) against ωB97M-V": {"on_each_member's_sign": {"agree": 3, "disagree": 0, "too_close_to_tell": 1}, "on_each_pair's_order": {"agree": 6, "disagree": 0}, "mean_difference": 6.37, "mean_absolute_difference_as_percent_of_the_mean_size": 25.9, "mean_absolute_difference_in_changes_between_members_as_percent_of_their_mean_size": 2.0}, "CCSD(T) against ωB97M-V": {"on_each_member's_sign": {"agree": 4, "disagree": 0}, "on_each_pair's_order": {"agree": 6, "disagree": 0}, "mean_difference": -2.55, "mean_absolute_difference_as_percent_of_the_mean_size": 10.4, "mean_absolute_difference_in_changes_between_members_as_percent_of_their_mean_size": 4.1}, "ωB97M-V in C-PCM against ωB97M-V": {"on_each_member's_sign": {"agree": 3, "disagree": 0, "too_close_to_tell": 1}, "on_each_pair's_order": {"agree": 6, "disagree": 0}, "mean_difference": 4.47, "mean_absolute_difference_as_percent_of_the_mean_size": 18.2, "mean_absolute_difference_in_changes_between_members_as_percent_of_their_mean_size": 9.8}}}]}